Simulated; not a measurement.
{"series": "AlN with n Y on cation sites, in a cell of 48 formula units, as a film at +3% strain", "what_changes": "the number n", "about": "These values are gathered from the members' own records, and the series may have further members that aren't given here. A pair of members is compared in the methods that have both. The methods disagree on it if two put it in opposite orders, each by more than any stated margin, and it's otherwise too close to tell if one is within that margin. Signs are counted likewise. A percentage is null where the mean size is within the margin. Agreement between methods doesn't show that they're right.", "quantities": [{"quantity": "the wurtzite phase's gap, in eV", "methods_and_checks": ["DFT, from structures that the learned potential PET-MAD proposed. Each semilocal functional has its own relaxations, and any other method is a single point on those of r²SCAN+rVV10. A film is a bulk cell, strained from its own composition's stress-free wurtzite phase. The gap counts a defect's level. The nearest checks against measurements follow. The HSE06 gap, against AlScN, AlBN, AlYN and ZnMgO films: 12% off on 13 values (mark 10%); the changes are 39% off; 7 of 8 go the right way. This missed our marks."], "members": [{"member": "n = 0 (Al48N48)", "r²SCAN+rVV10": 4.26, "r²SCAN": 4.27, "PBEsol": 3.51, "LDA": 3.8, "HSE06": 4.99, "G₀W₀@r²SCAN": 5.73}, {"member": "n = 4 (Al44Y4N48)", "r²SCAN+rVV10": 3.87, "r²SCAN": 3.89, "PBEsol": 3.18, "LDA": 3.42, "HSE06": 4.58}, {"member": "n = 8 (Al40Y8N48)", "r²SCAN+rVV10": 3.56, "r²SCAN": 3.58, "PBEsol": 2.92, "LDA": 3.11, "HSE06": 4.27}, {"member": "n = 16 (Al32Y16N48)", "r²SCAN+rVV10": 2.91, "r²SCAN": 2.95, "PBEsol": 2.43, "LDA": 2.4, "HSE06": 3.67}], "agreement": {"margin": 0.03, "all methods": {"on_each_member's_sign": {"agree": 4, "disagree": 0}, "on_each_pair's_order": {"agree": 6, "disagree": 0}}, "r²SCAN against r²SCAN+rVV10": {"on_each_member's_sign": {"agree": 4, "disagree": 0}, "on_each_pair's_order": {"agree": 6, "disagree": 0}, "mean_difference": 0.0225, "mean_absolute_difference_as_percent_of_the_mean_size": 0.6, "mean_absolute_difference_in_changes_between_members_as_percent_of_their_mean_size": 2.1}, "PBEsol against r²SCAN+rVV10": {"on_each_member's_sign": {"agree": 4, "disagree": 0}, "on_each_pair's_order": {"agree": 6, "disagree": 0}, "mean_difference": -0.64, "mean_absolute_difference_as_percent_of_the_mean_size": 17.5, "mean_absolute_difference_in_changes_between_members_as_percent_of_their_mean_size": 19.7}, "LDA against r²SCAN+rVV10": {"on_each_member's_sign": {"agree": 4, "disagree": 0}, "on_each_pair's_order": {"agree": 6, "disagree": 0}, "mean_difference": -0.468, "mean_absolute_difference_as_percent_of_the_mean_size": 12.8, "mean_absolute_difference_in_changes_between_members_as_percent_of_their_mean_size": 4.4}, "HSE06 against r²SCAN+rVV10": {"on_each_member's_sign": {"agree": 4, "disagree": 0}, "on_each_pair's_order": {"agree": 6, "disagree": 0}, "mean_difference": 0.727, "mean_absolute_difference_as_percent_of_the_mean_size": 19.9, "mean_absolute_difference_in_changes_between_members_as_percent_of_their_mean_size": 3.9}}}, {"quantity": "the barrier to uniform reversal by the layered hexagonal structure, in meV per formula unit", "methods_and_checks": ["DFT, from structures that the learned potential PET-MAD proposed. Each semilocal functional has its own relaxations, and any other method is a single point on those of r²SCAN+rVV10. A film is a bulk cell, strained from its own composition's stress-free wurtzite phase. A barrier is its top over the starting state, so it leaves out the larger climb from any lower structure on the way. Barriers have no measured values. The nearest checks against measurements follow, for r²SCAN+rVV10. The steepest slope of a uniform reversal's energy against its polarisation, in stress-free cells, against alloy films' coercive fields: 4.0 times as large on 9 values (mark 50%). This missed our marks. In clamped AlScN it's 6 times. Films switch by nuclei and moving walls. That slope's relative changes, against those of coercive fields: the changes are 39% off; 12 of 14 go the right way. This met our marks."], "members": [{"member": "n = 0 (Al48N48)", "r²SCAN+rVV10": 212.6, "r²SCAN": 221.2, "PBEsol": 183.5, "LDA": 182.8, "HSE06": 211.9, "RPA@r²SCAN": 219.0}, {"member": "n = 4 (Al44Y4N48)", "r²SCAN+rVV10": 207.9, "r²SCAN": 215.6, "PBEsol": 172.4, "LDA": 172.4, "HSE06": 204.5}, {"member": "n = 8 (Al40Y8N48)", "r²SCAN+rVV10": 222.3, "r²SCAN": 229.2, "PBEsol": 181.8, "LDA": 183.6, "HSE06": 216.9}, {"member": "n = 16 (Al32Y16N48)", "r²SCAN+rVV10": 192.4, "r²SCAN": 197.5, "PBEsol": 155.0, "LDA": 158.0, "HSE06": 186.8}], "agreement": {"margin": 2.0, "all methods": {"on_each_member's_sign": {"agree": 4, "disagree": 0}, "on_each_pair's_order": {"agree": 5, "disagree": 0, "too_close_to_tell": 1}}, "r²SCAN against r²SCAN+rVV10": {"on_each_member's_sign": {"agree": 4, "disagree": 0}, "on_each_pair's_order": {"agree": 6, "disagree": 0}, "mean_difference": 7.07, "mean_absolute_difference_as_percent_of_the_mean_size": 3.4, "mean_absolute_difference_in_changes_between_members_as_percent_of_their_mean_size": 12.0}, "PBEsol against r²SCAN+rVV10": {"on_each_member's_sign": {"agree": 4, "disagree": 0}, "on_each_pair's_order": {"agree": 5, "disagree": 0, "too_close_to_tell": 1}, "mean_difference": -35.6, "mean_absolute_difference_as_percent_of_the_mean_size": 17.1, "mean_absolute_difference_in_changes_between_members_as_percent_of_their_mean_size": 38.2}, "LDA against r²SCAN+rVV10": {"on_each_member's_sign": {"agree": 4, "disagree": 0}, "on_each_pair's_order": {"agree": 5, "disagree": 0, "too_close_to_tell": 1}, "mean_difference": -34.6, "mean_absolute_difference_as_percent_of_the_mean_size": 16.6, "mean_absolute_difference_in_changes_between_members_as_percent_of_their_mean_size": 29.4}, "HSE06 against r²SCAN+rVV10": {"on_each_member's_sign": {"agree": 4, "disagree": 0}, "on_each_pair's_order": {"agree": 6, "disagree": 0}, "mean_difference": -3.77, "mean_absolute_difference_as_percent_of_the_mean_size": 1.8, "mean_absolute_difference_in_changes_between_members_as_percent_of_their_mean_size": 17.7}}}, {"quantity": "the barrier on the lowest free path found, in meV per formula unit", "methods_and_checks": ["DFT, from structures that the learned potential PET-MAD proposed. Each semilocal functional has its own relaxations, and any other method is a single point on those of r²SCAN+rVV10. A film is a bulk cell, strained from its own composition's stress-free wurtzite phase. A barrier is its top over the starting state, so it leaves out the larger climb from any lower structure on the way. On a free path the rows of atoms needn't reverse in step, so its barrier depends on the cell's size. The main method is r²SCAN+rVV10. The other methods have only the saddle that is highest in the main one. Barriers have no measured values. The nearest checks against measurements follow, for r²SCAN+rVV10. The steepest slope of a uniform reversal's energy against its polarisation, in stress-free cells, against alloy films' coercive fields: 4.0 times as large on 9 values (mark 50%). This missed our marks. In clamped AlScN it's 6 times. Films switch by nuclei and moving walls. That slope's relative changes, against those of coercive fields: the changes are 39% off; 12 of 14 go the right way. This met our marks."], "members": [{"member": "n = 0 (Al48N48)", "r²SCAN+rVV10": 81.3, "r²SCAN": 78.8, "PBEsol": 78.1, "LDA": 80.9, "HSE06": 79.1}, {"member": "n = 4 (Al44Y4N48)", "r²SCAN+rVV10": 62.0, "r²SCAN": 59.7, "PBEsol": 59.7, "LDA": 61.8, "HSE06": 59.7}, {"member": "n = 8 (Al40Y8N48)", "r²SCAN+rVV10": 54.1, "r²SCAN": 51.6, "PBEsol": 52.6, "LDA": 54.5, "HSE06": 51.5}, {"member": "n = 16 (Al32Y16N48)", "r²SCAN+rVV10": 30.5, "r²SCAN": 27.8, "PBEsol": 29.3, "LDA": 30.9, "HSE06": 26.8}], "agreement": {"margin": 2.0, "all methods": {"on_each_member's_sign": {"agree": 4, "disagree": 0}, "on_each_pair's_order": {"agree": 6, "disagree": 0}}, "r²SCAN against r²SCAN+rVV10": {"on_each_member's_sign": {"agree": 4, "disagree": 0}, "on_each_pair's_order": {"agree": 6, "disagree": 0}, "mean_difference": -2.5, "mean_absolute_difference_as_percent_of_the_mean_size": 4.4, "mean_absolute_difference_in_changes_between_members_as_percent_of_their_mean_size": 0.7}, "PBEsol against r²SCAN+rVV10": {"on_each_member's_sign": {"agree": 4, "disagree": 0}, "on_each_pair's_order": {"agree": 6, "disagree": 0}, "mean_difference": -2.05, "mean_absolute_difference_as_percent_of_the_mean_size": 3.6, "mean_absolute_difference_in_changes_between_members_as_percent_of_their_mean_size": 4.2}, "LDA against r²SCAN+rVV10": {"on_each_member's_sign": {"agree": 4, "disagree": 0}, "on_each_pair's_order": {"agree": 6, "disagree": 0}, "mean_difference": 0.05, "mean_absolute_difference_as_percent_of_the_mean_size": 0.6, "mean_absolute_difference_in_changes_between_members_as_percent_of_their_mean_size": 1.9}, "HSE06 against r²SCAN+rVV10": {"on_each_member's_sign": {"agree": 4, "disagree": 0}, "on_each_pair's_order": {"agree": 6, "disagree": 0}, "mean_difference": -2.7, "mean_absolute_difference_as_percent_of_the_mean_size": 4.7, "mean_absolute_difference_in_changes_between_members_as_percent_of_their_mean_size": 3.0}}}, {"quantity": "the polarisation that reverses by the layered hexagonal structure, in μC/cm²", "methods_and_checks": ["DFT, from structures that the learned potential PET-MAD proposed. Each semilocal functional has its own relaxations, and any other method is a single point on those of r²SCAN+rVV10. A film is a bulk cell, strained from its own composition's stress-free wurtzite phase. The nearest checks against measurements follow, for r²SCAN+rVV10. The polarisation, against the remanent one of AlScN, AlBN, AlYN, AlGdN, GaScN and ZnMgO films: 7% off on 15 values (mark 10%); the changes are 37% off; 6 of 6 go the right way. This met our marks."], "members": [{"member": "n = 0 (Al48N48)", "r²SCAN+rVV10": 121.0, "r²SCAN": 120.8, "PBEsol": 119.1, "LDA": 120.9}, {"member": "n = 4 (Al44Y4N48)", "r²SCAN+rVV10": 111.9, "r²SCAN": 112.1, "PBEsol": 109.8, "LDA": 111.3}, {"member": "n = 8 (Al40Y8N48)", "r²SCAN+rVV10": 104.6, "r²SCAN": 104.9, "PBEsol": 102.4, "LDA": 103.5}, {"member": "n = 16 (Al32Y16N48)", "r²SCAN+rVV10": 88.5, "r²SCAN": 89.1, "PBEsol": 85.9, "LDA": 86.6}], "agreement": {"margin": 0.3, "all methods": {"on_each_member's_sign": {"agree": 4, "disagree": 0}, "on_each_pair's_order": {"agree": 6, "disagree": 0}}, "r²SCAN against r²SCAN+rVV10": {"on_each_member's_sign": {"agree": 4, "disagree": 0}, "on_each_pair's_order": {"agree": 6, "disagree": 0}, "mean_difference": 0.225, "mean_absolute_difference_as_percent_of_the_mean_size": 0.3, "mean_absolute_difference_in_changes_between_members_as_percent_of_their_mean_size": 2.4}, "PBEsol against r²SCAN+rVV10": {"on_each_member's_sign": {"agree": 4, "disagree": 0}, "on_each_pair's_order": {"agree": 6, "disagree": 0}, "mean_difference": -2.2, "mean_absolute_difference_as_percent_of_the_mean_size": 2.1, "mean_absolute_difference_in_changes_between_members_as_percent_of_their_mean_size": 2.1}, "LDA against r²SCAN+rVV10": {"on_each_member's_sign": {"agree": 4, "disagree": 0}, "on_each_pair's_order": {"agree": 6, "disagree": 0}, "mean_difference": -0.925, "mean_absolute_difference_as_percent_of_the_mean_size": 0.9, "mean_absolute_difference_in_changes_between_members_as_percent_of_their_mean_size": 5.6}}}]}